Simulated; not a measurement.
{"formula": "Mg2P2O7", "space_group": "C2/m", "property": "point defect", "of": {"defect": "O vacancy", "site": ["O", "2c", 0, 0, 0.5]}, "method": {"name": "HSE06 supercell at one k-point, with the atoms held where r²SCAN left them after a search in PBEsol, and corrected for its size", "program": "VASP 6.6.1, with our DFT code for the band gap and the permittivities, and pydefect 0.10.1 for the correction", "known_error": "Seven anion vacancies' levels were 0.5 eV from measured ones on average."}, "notes": ["Charges from +2 to 0 were calculated, in a supercell of 88 atoms whose images lie 9.8 Å apart. There, at one mean-value k-point, away from Γ, VASP relaxed nine defect structures with PBEsol, and then, with r²SCAN, the best at each charge that the defect held. A relaxation stops, often at its first step in the second functional, once it is predicted to gain under 4 meV more in the first or 8 meV in the second, and that gain is counted. One that runs out of steps may have up to 50 meV left. The size correction (after Kumagai and Oba) uses a static permittivity of 6.1 to 11.6 by axis. Of three sites it is on the one that is lowest at a charge of +2, by 0.46 and 2.27 eV in PBEsol. Its other charges were started only there, and on another site its levels may differ.", "The remaining notes are on the crystal's structure and ground state.", "The gap in r²SCAN is typically 20 to 30% too narrow, by our tests."], "caution": "Some of these results are doubtful; see the notes after them.", "values": {"host_band_gap_eV": 7.5, "stable_charges": [2, 0], "further_charges_may_be_stable": true, "transition_levels": [{"charges": "+2/0", "above_valence_band_eV": 2.87, "below_conduction_band_eV": 4.63}]}, "structure": {"cell": {"a": 6.462, "b": 8.288, "c": 4.507, "beta": 103.66}, "sites": [["Mg", "4g", 0, 0.3121, 0], ["P", "4i", 0.2198, 0, 0.4065], ["O", "2c", 0, 0, 0.5], ["O", "4i", 0.3811, 0, 0.7131], ["O", "8j", 0.2264, 0.1524, 0.2203]], "relaxed_in": "r²SCAN", "starting_structure": "a calculated one from the Materials Project"}, "ground_state": {"method": "r²SCAN", "program": "our DFT code", "energy_above_hull_meV_per_atom": 0, "magnetic_order": "none"}, "notes_on_the_results": {"notes": ["VASP then ran HSE06 on three of the defect's structures and on the perfect cell, with the atoms held. Those are the states that were stable in r²SCAN or might become so, and the hybrid hasn't tested any other charge. The valence-band top is the perfect cell's highest level, moved by r²SCAN's step from its k-point to the true top, and the gap of 7.5 eV is HSE06's by our DFT code.", "As the Fermi level rises through the gap, the defect's charge goes from +2 to 0. (+2/0) lies 2.87 eV above the valence-band top and 4.63 eV below the conduction-band bottom. It takes more than one electron at once (negative U), and there the charge +1 lies 1.40 eV higher. No negative state was found to be stable in the gap.", "Counting from the valence-band top, the study from r²SCAN's energies, in the same gap, has (+2/0) at 2.75 eV.", "At a charge of +2, its 2 nearest P (at first 1.57 Å away) move about 0.8 Å outwards. At a charge of 0, its 2 nearest P (at first 1.57 Å away) move about 0.4 Å inwards.", "No run was made at a negative charge, since the search stops where PBEsol shows no level of the defect's own for more electrons, so such a state isn't ruled out.", "HSE06 often makes so wide a gap too narrow, by a few tenths of an eV or, in the widest, by over 2 eV, so levels may lie further from one edge or both than is given, and one just inside the true gap may be missed.", "Another form of this crystal is 4 meV per atom lower, so this one may be unstable to a distortion that this supercell can't hold."]}, "run_times": {"this_property": ["Our DFT code, r²SCAN single point (11 atoms, 80 k-points): 5 s on 4 vCPUs (AMD EPYC).", "Our DFT code, HSE06 single point with band energies (11 atoms, 48 k-points, bands at 2 k-points): 16 s on 16 vCPUs (AMD EPYC).", "Our DFT code, r²SCAN single point with band energies (11 atoms, 192 k-points, bands at 4 k-points): 6 s on 4 vCPUs (AMD EPYC).", "Our DFT code, r²SCAN DFPT Γ-point phonons, permittivity and Born charges with their ground state (11 atoms, 80 k-points, further k-points of its own for the field's response): 13 s on 16 vCPUs (AMD EPYC).", "pydefect, finite-size charge corrections, 10 runs: 2 to 3 s each on 4 vCPUs (AMD EPYC), summing to 25 s.", "Its runs, timed or not, include those on the perfect crystal, and the semilocal search for the defect's structures."]}}